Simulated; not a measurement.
{"formula": "LiPaSnSe4", "space_group": "Imma", "property": "Mössbauer parameters", "of": {"nucleus": "119Sn"}, "method": {"name": "r²SCAN+rVV10", "program": "dft", "known_error": "In our tests its isomer shifts missed 27 measured ones by 0.12 mm/s on average, and its splittings were typically a quarter off, and too large for tin(II)."}, "notes": ["The parameters are for atoms at rest. Velocities are for the γ ray of 23.87 keV. The splitting has the sign of eQVzz, for the excited level's tabulated quadrupole moment Q of −132 mb (Stone, IAEA, INDC(NDS)-0833, 2021).", "The isomer shift is against CaSnO₃ or SnO₂, from the density at the nucleus by a straight line that is fitted to the measured shifts of 27 sites. How well it ranks similar crystals hasn't been tested.", "Spin–orbit coupling is left out, which can move the gradients at and beside Pa and Sn. In our tests it moved some heavy elements' by next to nothing, and Bi's in Bi₂Se₃ by over half.", "The remaining notes are on the crystal's structure and ground state.", "Few compounds of Pa have been made, so a missing competing phase is likelier than usual.", "With spin–orbit coupling a gap in r²SCAN+rVV10 is usually too narrow, so it needn't be nearer the real one than the gap without."], "caution": "The crystal's structure or ground state is in some doubt; see the notes after the results.", "structure": {"cell": {"a": 8.05, "b": 8.35, "c": 12.029}, "sites": [["Li", "4e", 0, 0.25, 0.6382], ["Pa", "4a", 0, 0, 0], ["Sn", "4c", 0.25, 0.25, 0.25], ["Se", "8h", 0, 0.0042, 0.7748], ["Se", "8i", 0.2367, 0.25, 0.0046]], "relaxed_in": "r²SCAN+rVV10", "starting_structure": "a calculated one from the Alexandria database"}, "values": {"sites": {"Sn": {"isomer_shift_mm_per_s": 3.77, "quadrupole_splitting_mm_per_s": -0.25, "Vzz_1e21_V_per_m2": 2.94, "asymmetry": 0.16, "Vzz_axis": "at 74° to its shortest bond (to Se)"}}}, "ground_state": {"method": "r²SCAN+rVV10", "program": "dft", "energy_above_hull_meV_per_atom": 42, "magnetic_order": "none"}, "notes_on_the_results": {"notes": ["By Löwdin's projections, Sn's valence shell holds 1.89 s and 1.68 p electrons, of which the p orbital along the axis of Vzz holds 0.54 electrons, and the two across it 0.57 each on average. These counts move charge from anions to cations, so they compare only between sites with like neighbours, and to about 0.03 electron. In our tests an imbalance of under 0.2 electron followed the gradient poorly. In a few test crystals an s electron was worth about +3.6 mm/s of shift, and a p electron −0.4.", "The remaining notes are on the crystal's structure and ground state.", "At its size, the gap in r²SCAN+rVV10 is typically 20 to 40% too narrow, by our tests, and can be under half the real one."]}, "run_times": {"this_property": ["r²SCAN+rVV10 single point with electric field gradients (14 atoms, 5×5×5 k-mesh): 32 s on 16 vCPUs (Intel Xeon).", "r²SCAN+rVV10 single point (14 atoms, 5×5×5 k-mesh): 37 s on 16 vCPUs (Intel Xeon).", "Together these used 18 vCPU-minutes."]}}